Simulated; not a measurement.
{"formula": "Ca6Se5", "space_group": "C2/m", "property": "lattice thermal conductivity", "of": {"temperature_K": 300}, "method": {"name": "the phonons' Boltzmann equation with three-phonon, four-phonon and isotope scattering, and wave-like tunnelling between branches, on forces from r²SCAN+rVV10", "program": "The DFT code, phono3py 4.13 and FourPhonon 1.3, with our own scripts for the force constants", "known_error": "In our test of r²SCAN near 300 K on 44 crystals that are bonded in three dimensions, it lay typically 13% above single crystals' measured values and 50% above polycrystals', and one in ten was off by a factor of 2."}, "notes": ["The conductivity is a mean over directions, for the perfect lattice as it is at 0 K, whether or not that survives to this temperature.", "The force constants were fitted to the forces in 128 randomly displaced supercells, with Born charges found by perturbation theory with r²SCAN.", "The strongest bonds set the cubic forces' share, which says little of a loosely held atom.", "The carriers' medians are weighted by the heat that each mode carries, and that of the free path needn't be the product of the other two. These medians follow whichever modes still carry the heat, so more scattering can raise them.", "Branches are counted from the lowest at each wavevector.", "The phonons' mesh has 810 wavevectors, and a listed mode's share of the heat is that of all its equivalent wavevectors together. The modes nearest Γ also stand for the longer waves that the mesh misses, so their shares, and those of the lowest frequencies, depend on the mesh.", "Tunnelling between branches is in the conductivity, and is left out of the shares of the heat and of the medians.", "This cell is nearly made up of copies of a smaller one, whose branches it folds together, so tunnelling's share isn't settled. In our test, on structures that a learned potential relaxed and with its forces, practically pure MgO, Si and AlN in cells of 16 to 64 atoms got 11 to 25% less conductivity than in their own cells, and up to 22% of it counted as tunnelling, against under 1%.", "An element's sites are numbered in the order in which the structure lists them.", "Wavevectors q are in the reciprocal axes of the conventional cell. After ≡ comes the shortest equivalent one."], "caution": "The crystal's structure or ground state is in some doubt; see the notes after the results.", "structure": {"cell": {"a": 7.194, "b": 12.459, "c": 7.195, "beta": 109.5}, "sites": [["Ca", "4i", 0.2534, 0, 0.7481], ["Ca", "8j", 0.2471, 0.3355, 0.7477], ["Se", "2a", 0, 0, 0], ["Se", "4g", 0, 0.3324, 0], ["Se", "4h", 0, 0.1666, 0.5]], "relaxed_in": "r²SCAN+rVV10", "starting_structure": "a calculated one from the Alexandria database"}, "values": {"conductivity_W_per_m_K": 7.0, "conductivity_by_axis_W_per_m_K": {"a": 7.2, "b": 6.8, "c": 7.2}, "principal_conductivities_W_per_m_K": [6.7, 6.8, 7.5], "isotopically_pure_conductivity_W_per_m_K": 7.3, "conductivity_in_100_nm_grains_W_per_m_K": 4.2, "conductivity_by_axis_within_one_100_nm_grain_W_per_m_K": {"a": 4.4, "b": 4.0, "c": 4.4}, "frequency_below_which_heat_is_carried_in_100_nm_grains_cm-1": {"50%": 78, "90%": 136}, "percent_of_heat_by_the_lowest_three_branches_in_100_nm_grains": 57, "lattice_thermal_diffusivity_mm2_per_s": 4.9, "isochoric_heat_capacity_MJ_per_m3_K": 1.43, "heat_carriers": {"median_free_path_nm": 47, "median_speed_km_per_s": 2.5, "median_lifetime_ps": 17, "percent_of_heat_capacity_that_carries_half_the_heat": 1.8}, "frequency_below_which_heat_is_carried_cm-1": {"50%": 59, "90%": 121}, "percent_of_heat_by_frequency_cm-1": {"0 to 20": 9, "20 to 40": 23, "40 to 60": 20, "60 to 80": 16, "80 to 100": 12, "100 to 120": 9, "120 to 140": 5, "140 to 160": 2, "over 160": 4}, "percent_of_heat_by_branch": {"1": 36, "2": 16, "3": 21, "4": 3, "5": 3, "6": 3, "7 to 33": 19}, "modes_that_carry_the_most_heat": [{"branch": 1, "at": "q = (0, 1/5, 0)", "equivalent_wavevectors": 2, "frequency_cm-1": 15, "speed_km_per_s": 2.7, "lifetime_ps": 480, "percent_of_heat": 3.3}, {"branch": 2, "at": "q = (1/9, 0, −1/9)", "equivalent_wavevectors": 2, "frequency_cm-1": 17, "speed_km_per_s": 2.7, "lifetime_ps": 370, "percent_of_heat": 2.5}, {"branch": 1, "at": "q = (1/9, 0, −1/9)", "equivalent_wavevectors": 2, "frequency_cm-1": 17, "speed_km_per_s": 2.7, "lifetime_ps": 370, "percent_of_heat": 2.4}, {"branch": 3, "at": "q = (1/9, 0, 0)", "equivalent_wavevectors": 2, "frequency_cm-1": 26, "speed_km_per_s": 4.8, "lifetime_ps": 110, "percent_of_heat": 2.2}, {"branch": 3, "at": "q = (0, 0, 1/9)", "equivalent_wavevectors": 2, "frequency_cm-1": 26, "speed_km_per_s": 4.7, "lifetime_ps": 110, "percent_of_heat": 2.2}, {"branch": 1, "at": "q = (1/9, 1/5, 0)", "equivalent_wavevectors": 4, "frequency_cm-1": 21, "speed_km_per_s": 2.7, "lifetime_ps": 180, "percent_of_heat": 2.0}, {"branch": 1, "at": "q = (0, 1/5, 1/9)", "equivalent_wavevectors": 4, "frequency_cm-1": 21, "speed_km_per_s": 2.7, "lifetime_ps": 180, "percent_of_heat": 2.0}, {"branch": 1, "at": "q = (1/9, 1/5, 1/9)", "equivalent_wavevectors": 4, "frequency_cm-1": 28, "speed_km_per_s": 2.6, "lifetime_ps": 150, "percent_of_heat": 1.3}], "heat_capacity_weighted_anharmonic_linewidth_percent_of_frequency": 0.82, "cubic_forces_at_classical_thermal_displacements_percent_of_harmonic": 19, "four_phonon_percent_of_heat_carrying_phonons_scattering": 8, "tunnelling_percent_of_conductivity": null}, "ground_state": {"method": "r²SCAN+rVV10", "program": "dft", "energy_above_hull_meV_per_atom": 50, "magnetic_order": "none"}, "notes_on_the_results": {"notes": ["The direction of the lowest principal value lies 35° from the normal to b and c.", "The conductivity would be 10% higher without four-phonon scattering, and unchanged in the relaxation-time approximation.", "Our own correction for the longest sound waves, which phono3py's mesh samples poorly, gives 10% of the conductivity.", "The grains' walls are taken to scatter every phonon. The conductivity in grains includes 0.23 W/(m K) of tunnelling, which was calculated again with the walls' scattering added to the modes' widths. The values by axis within one grain include tunnelling.", "Tunnelling isn't calculated again for the mean values without four-phonon scattering and with one isotope of each element, but is held at 0.22 W/(m K).", "By the fitted force constants, the lowest optical mode at Γ is 101 cm⁻¹, with 55% of its kinetic energy on Se (55% on Se2) and 45% on Ca (42% on Ca2); and the lowest mode of the waves that double the cell, at the zone-boundary point q = (1, 0, 0) ≡ (0, 1, 0), is 64 cm⁻¹, with 70% of its kinetic energy on Se (36% on Se3 and 34% on Se2) and 30% on Ca (30% on Ca2). A mode can be low because its atoms are heavy, so these shares needn't show which atom is held most loosely.", "A separate calculation of its harmonic spectrum, by frozen waves, found no imaginary mode at its own wavevectors.", "The remaining notes are on the crystal's structure and ground state.", "At its size, the gap in r²SCAN+rVV10 is typically 20 to 40% too narrow, by our tests, and can be under half the real one."]}, "run_times": {"this_property": ["Drawing of randomly displaced supercells: 2 s on 4 vCPUs (Intel Xeon).", "r²SCAN+rVV10 single point, 132 runs: from 9 s (33 atoms, 6 k-points) to 34 s (55 atoms, 12 k-points) on 16 vCPUs (AMD EPYC), summing to 36 min.", "r²SCAN DFPT permittivity and Born charges with their ground state (11 atoms, 135 k-points, further k-points of its own for the field's response): 68 s on 16 vCPUs (AMD EPYC).", "phono3py and FourPhonon, phonon Boltzmann transport with three-phonon scattering and randomly sampled four-phonon processes, after a fit of force constants to given forces (11 atoms, 810 three-phonon q-points): 6.5 min on 16 vCPUs (AMD EPYC).", "Together these used 12 vCPU-hours."]}}